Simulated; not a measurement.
{"material": "amorphous C at 3.079 g/cm³", "nominal_atomic_percent": {"C": 100.0}, "how_its_cells_were_made": "Learned potentials (NEPs) cooled 6 melts of about 100 atoms (starting temperature 5400 to 6000 K) at 200 to 820 K/ps, at the stated density. Of several coolings of each, the amorphous one of lowest energy was annealed by the learned potential PET-MAD. The amorphous ones were 4 from NEP89. VASP, in r²SCAN+rVV10 without spin, then relaxed each glass's atoms at 0 K. Springs hindered gas molecules from forming while it was hot. The density is an input. So fast a quench leaves far more dangling bonds than a real film has, and the composition may really crystallise or unmix.", "cell": "Number 3 of 4. One cell's values scatter about the glass's.", "atoms_in_the_cell": {"C": 100}, "structure": {"method": "A learned potential's quench, last relaxed in r²SCAN+rVV10 by our DFT code.", "cubic_cell_side_angstrom": 8.652, "positions_angstrom": {"C": [[2.08, 6.24, 0.95], [4.11, 5.27, 6.54], [1.63, 0.91, 6.61], [8.42, 6.38, 1.78], [0.64, 0.22, 4.05], [1.66, 5.43, 5.47], [8.57, 6.18, 7.13], [1.22, 3.79, 7.23], [0.09, 2.74, 7.09], [3.43, 6.74, 1.23], [5.08, 0.99, 8.59], [7.12, 4.79, 3.35], [3.99, 3.69, 6.44], [8.26, 3.0, 5.67], [4.22, 2.4, 0.11], [0.82, 3.41, 1.09], [3.05, 1.09, 4.55], [4.21, 6.45, 2.45], [5.61, 0.44, 4.57], [2.02, 8.6, 0.47], [0.59, 5.04, 6.48], [6.9, 0.21, 6.96], [5.03, 3.28, 7.49], [8.21, 6.51, 4.4], [7.94, 0.89, 8.03], [1.95, 1.22, 8.12], [5.35, 5.56, 5.7], [0.58, 1.4, 7.47], [0.31, 6.93, 8.16], [5.05, 7.68, 2.73], [0.97, 0.26, 1.47], [5.83, 0.8, 1.2], [4.44, 3.32, 5.01], [2.06, 1.87, 5.54], [2.1, 3.98, 4.97], [6.1, 3.86, 3.36], [3.44, 8.23, 1.02], [2.72, 2.39, 8.52], [8.16, 2.42, 2.71], [3.7, 8.27, 7.24], [3.7, 3.62, 2.78], [0.68, 2.83, 3.33], [3.93, 0.22, 2.38], [7.4, 2.41, 7.9], [7.12, 0.48, 1.79], [8.22, 0.14, 0.86], [5.82, 1.5, 3.52], [2.77, 0.64, 3.24], [2.62, 4.12, 2.06], [3.65, 6.63, 4.79], [4.95, 1.39, 2.26], [4.76, 5.67, 7.89], [7.83, 5.15, 4.45], [4.49, 2.69, 1.7], [6.63, 4.45, 0.26], [1.82, 3.68, 8.63], [1.38, 0.48, 2.85], [6.94, 0.79, 5.41], [4.39, 0.5, 6.49], [1.78, 6.35, 3.28], [6.16, 2.38, 6.97], [1.06, 6.54, 4.54], [2.94, 6.13, 6.03], [0.96, 2.84, 4.75], [7.97, 4.46, 5.72], [6.46, 7.01, 0.65], [8.22, 2.92, 1.37], [1.44, 3.52, 2.34], [1.68, 8.2, 6.2], [7.85, 0.33, 4.19], [4.38, 8.3, 8.5], [2.47, 3.27, 6.25], [7.29, 1.25, 3.07], [1.25, 7.93, 4.99], [2.55, 7.32, 7.01], [6.36, 5.6, 1.2], [5.45, 7.12, 8.12], [5.81, 2.82, 4.41], [6.84, 2.33, 5.53], [6.07, 8.03, 1.68], [8.01, 7.27, 0.59], [6.57, 5.08, 6.45], [4.02, 5.48, 0.5], [5.07, 3.95, 2.34], [7.24, 3.27, 0.4], [7.39, 5.59, 2.2], [5.09, 6.62, 4.93], [7.36, 7.54, 4.13], [2.64, 4.79, 0.71], [6.51, 7.45, 7.1], [7.23, 6.34, 6.81], [5.8, 4.58, 7.74], [5.82, 7.61, 4.09], [3.41, 3.6, 4.19], [5.63, 1.02, 7.23], [1.73, 7.17, 8.41], [1.16, 6.4, 2.08], [4.26, 0.69, 5.13], [3.19, 6.38, 3.54], [4.97, 5.28, 1.69]]}}, "density": {"method": "It's an input.", "g_per_cm3": 3.08}, "pressure": {"method": "The static pressure at that density, in r²SCAN+rVV10 by our DFT code.", "known_error": "It was within 1.5 GPa of VASP's in 19 films. It depends on the quench, and isn't a prediction of a deposited film's stress.", "gpa": 9.4}, "thermal_conductivity": {"method": "Calculated by the harmonic theory of Allen and Feldman, in r²SCAN+rVV10 without spin, by our plane-wave PAW DFT code. That relaxed the cell's atoms again at its volume, to 0.003 eV/Å, and found its force constants by perturbation theory, at 500 eV and the k-point (¼, ¼, ¼). They were interpolated to 4×4×4 wavevectors. The long-ranged forces of the Born charges are left out in this cell, where the filled and empty levels at that k-point, which may be a defect's, lie within 0.5 eV, and the levels there are smeared by 0.05 eV. A mode's diffusivity sums its couplings to the others by the heat flux, and we gave that sum's delta function a Gaussian's standard deviation of 3 meV, which is four spacings of the lower half of the modes. The modes have Bose–Einstein statistics, and the structure is frozen at every temperature. Anharmonicity, the long free paths of sound waves, any electrons' heat and a film's interfaces are left out.", "known_error": "It failed its check, and can read far too low. For 17 films of silicon nitride, silicon and carbon at room temperature, it gave a median 0.7 of the measured value, and 0.4 to 1.0 for eight in ten. It told them apart no better than one constant does. Hydrogenated silicon came out at a third of the measured value, and a bulk diamond-like carbon at under a tenth. Three carbon films read 0.8 to 1.5 at room temperature, and 0.4 to 0.9 at 100 K.", "cautions": ["Some of these results are doubtful; see the notes after them."], "at_300_k_w_per_m_k": 2.27, "along_x_y_and_z_at_300_k_w_per_m_k": [2.54, 1.92, 2.36], "by_temperature_w_per_m_k": {"100 K": 0.483, "150 K": 0.95, "200 K": 1.43, "250 K": 1.88, "300 K": 2.27, "400 K": 2.87, "500 K": 3.27, "600 K": 3.53}, "notes_on_the_results": {"cautions": ["In this cell, halving or doubling the Gaussian changes the value at 300 K by 18%.", "In this cell, halving or doubling the Gaussian changes the value at 100 K by 51%."]}}, "notes_on_the_results": {"remarks": ["2 of the 6 melts ended with crystallites or stacked layers, and are left out."]}, "run_times": ["r²SCAN+rVV10 relaxation, perturbation theory and Allen–Feldman sums in our DFT code (100 atoms): 269 s on 16 vCPUs (AMD EPYC)."]}